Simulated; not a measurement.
{"formula": "NaLiHSiB3O8", "space_group": "P2_1/c", "property": "the thermal expansion, the Grüneisen parameter, and the volume and bulk modulus when warm", "method": {"name": "quasi-harmonic phonons, starting from the crystal as relaxed in r²SCAN", "program": "The DFT code; the learned potential PET-OMAD; the learned potential PET-MAD; the learned potential PET-OMat", "settings": {"functional": "r2SCAN", "axes": false}, "run_in": "r²SCAN", "by_quantity": ["bulk modulus: r²SCAN, Reuss's bound at 300 K", "Grüneisen parameter: r²SCAN, quasi-harmonic to first order, at 300 K", "heat capacity: r²SCAN, quasi-harmonic to first order, at constant pressure, with the electrons' part, if any, at 300 K", "linear thermal expansion: r²SCAN, quasi-harmonic to first order, at 300 K; a mean over directions", "mean linear thermal expansion: r²SCAN, quasi-harmonic to first order; a mean over directions"], "in_general": "Phonons at a few wavevectors are calculated with the crystal pulled and pushed, after relaxing it in the chosen functional. Grüneisen's relation gives the expansion, at the volume of 0 K. Further anharmonicity and magnetic disorder are left out. For 50 simple crystals at 300 K, PBEsol and r²SCAN were typically 5–10% off measurement, and one time in ten a quarter off (Adachi, 2009; Corruccini and Gniewek, 1961; others). The DFT code gives the forces and stresses. Our own scripts take the compliance and the phonons by finite differences, and sum over the modes. Learned potentials, on structures that they relaxed, usually guide the choice of wavevectors and swelling.", "caveats": ["Learned potentials only chose its wavevectors and screened its stability.", "Here the full approximation takes each frequency as a straight line in the strain. In our test on seven cubic crystals, a fifth to a third of its rise over the first-order value came from that simplification.", "This first-order formula was chosen here over the full quasi-harmonic one because it matched measured expansions better, and this crystal may have been among those compared."]}, "caution": "Some of these results are doubtful; see the notes after them.", "structure": {"cell": {"a": 6.743, "b": 13.808, "c": 7.671, "beta": 124.17}, "sites": [["Na", "4e", 0.028, 0.0081, 0.2451], ["Li", "4e", 0.4587, 0.1994, 0.1296], ["H", "4e", 0.3108, 0.6146, 0.0522], ["Si", "4e", 0.0429, 0.7477, 0.706], ["B", "4e", 0.233, 0.1514, 0.6864], ["B", "4e", 0.3181, 0.6502, 0.5813], ["B", "4e", 0.464, 0.0055, 0.7155], ["O", "4e", 0.029, 0.1536, 0.7101], ["O", "4e", 0.1239, 0.6581, 0.3581], ["O", "4e", 0.1868, 0.222, 0.5235], ["O", "4e", 0.248, 0.0513, 0.6206], ["O", "4e", 0.2743, 0.7159, 0.7069], ["O", "4e", 0.3184, 0.5467, 0.644], ["O", "4e", 0.4537, 0.1734, 0.8844], ["O", "4e", 0.4679, 0.591, 0.1645]], "relaxed_in": "r²SCAN", "starting_structure": "a measured one from the Crystallography Open Database"}, "values": {"mean_linear_thermal_expansion_at_300_K_by_r²SCAN_in_10⁻⁶/K": 11.9, "mean_linear_thermal_expansion_from_300_to_1000_K_by_r²SCAN_in_10⁻⁶/K": 14.8, "mean_Grüneisen_parameter_at_300_K_by_r²SCAN": 0.85, "thermal_pressure_coefficient_at_300_K_by_r²SCAN_in_MPa/K": 1.93, "Reuss_bulk_modulus_at_300_K_by_r²SCAN_in_GPa": "52.3 (and 57.2 at 0 K without vibrations)", "heat_capacity_at_constant_pressure_at_300_K_by_r²SCAN_in_J/(K·mol_of_atoms)": 13.7, "volume_at_300_K_with_vibrations_by_r²SCAN_in_Å³_per_atom": "10.05 (and 9.85 without them)", "mean_linear_thermal_expansion_at_300_K_in_the_full_quasi-harmonic_approximation_by_r²SCAN_in_10⁻⁶/K": 12.7, "share_of_the_positive_part_of_the_expansion_at_300_K_that_modes_with_a_negative_Grüneisen_parameter_cancel_by_r²SCAN_in_%": 1}, "notes_on_the_results": {"notes": ["Thermal expansion, quasi-harmonic to first order, in the DFT code with r²SCAN. The phonons are frozen waves at one special wavevector, in a supercell of 120 atoms, with the crystal pulled and pushed by up to 0.8%. The wavevectors were chosen by the learned potentials PET-OMAD and PET-MAD, which give 12.0 and 12.9 × 10⁻⁶/K for the mean coefficient, on structures that the potentials relaxed and DFT didn't. In our tests on smaller cells such a set typically missed a denser one's mean coefficient by 1%, and one time in ten by 4%.", "At 300 K the mean linear coefficient is 11.9 × 10⁻⁶/K. The mean coefficient is 5.8 at 100 K, 9.6 at 200 K, 13.4 at 400 K, 14.3 at 500 K, 15.4 at 700 K and 16.0 at 1000 K, and averages 14.8 from 300 to 1000 K. By 1300 K its mean length has changed by over 1.7%, beyond which this first-order theory isn't trusted. At face value, and if the crystal stays solid, it gives 16.3 at 1300 K. The modes and the stiffness are kept as at 0 K, so a real crystal's coefficient usually rises further when hot.", "At 300 K the coefficient is the mean Grüneisen parameter, 0.85, times the heat capacity, 2.26 J/(K cm³), over three times the bulk modulus, 53.9 GPa by Reuss's bound, all at the volume that zero-point motion gives at 0 K. The first two multiply to the thermal pressure coefficient, by which the pressure rises at fixed volume: 1.93 MPa/K. The full quasi-harmonic approximation, which lets the crystal soften as it swells, gives 12.7 × 10⁻⁶/K, and in insulators tends to overshoot. Here the full approximation takes each frequency as a straight line in the strain. In our test on seven cubic crystals, a fifth to a third of its rise over the first-order value came from that simplification.", "The lowest third of the modes, at 215 cm⁻¹ on average and with 61% of their kinetic energy on O, have a Grüneisen parameter of 1.08, and add 8.4 × 10⁻⁶/K to the mean coefficient. For the middle third (568 cm⁻¹, 58% on O) those are 0.63 and 3.0, and for the highest (1226 cm⁻¹, 41% on O) 0.34 and 0.5. In our test, a finer set of wavevectors typically moved such a parameter by under 0.1, but by up to 0.4, and a frequency by up to 6%. Modes with a negative Grüneisen parameter cancel under 1% of what the rest adds.", "Zero-point motion changes the static crystal's volume by +1.39%, and warming to 300 K by a further +0.64%, which makes 10.05 Å³ per atom. That takes the bulk modulus from the static crystal's 57.2 GPa to 52.3. The heat capacity at 300 K is 13.6 J/(K·mol of atoms) at constant volume, and 13.7 at constant pressure.", "The calculated modes' frequencies follow, in cm⁻¹ at the volume of 0 K, with each one's Grüneisen parameter under an even pressure in brackets. At q = (1/2, 0, 0): 71 (−0.38), 79 (0.64), 81 (2.96), 84 (5.49), 89 (5.09), 93 (4.72), 94 (3.66), 100 (1.43), 119 (0.34), 121 (0.73), 129 (−0.30), 130 (0.79), 136 (0.90), 138 (1.64), 144 (2.59), 145 (0.46), 149 (1.12), 154 (0.98), 163 (0.75), 163 (1.29), 164 (2.38), 169 (0.94), 176 (0.56), 176 (0.48), 176 (0.60), 186 (0.72), 189 (0.64), 195 (0.96), 196 (0.26), 199 (0.26), 203 (0.95), 208 (0.63), 220 (0.85), 227 (0.06), 234 (1.22), 237 (1.14), 247 (1.44), 248 (0.68), 253 (0.27), 256 (0.86), 262 (0.76), 266 (0.84), 272 (0.71), 280 (1.47), 283 (0.39), 297 (0.34), 300 (0.30), 303 (−0.14), 308 (0.28), 308 (0.71), 323 (0.36), 336 (1.12), 344 (0.46), 344 (0.40), 348 (0.48), 350 (0.46), 358 (1.09), 360 (0.74), 362 (0.95), 368 (0.52), 369 (0.47), 389 (0.59), 390 (0.34), 390 (0.77), 391 (1.07), 403 (0.55), 405 (0.97), 407 (0.85), 411 (1.05), 423 (1.45), 426 (0.40), 439 (0.60), 441 (0.54), 446 (1.06), 465 (0.15), 466 (0.94), 467 (1.02), 470 (0.14), 495 (0.64), 497 (0.47), 502 (0.87), 503 (0.51), 506 (0.40), 509 (0.37), 512 (0.32), 513 (0.89), 527 (0.80), 528 (0.85), 548 (0.78), 555 (0.82), 586 (0.27), 589 (0.29), 601 (0.66), 603 (0.82), 612 (1.05), 613 (1.06), 622 (0.48), 623 (0.35), 624 (0.31), 627 (0.34), 641 (0.90), 644 (0.92), 649 (0.67), 657 (0.61), 678 (0.27), 680 (0.22), 681 (−0.01), 685 (−0.03), 693 (0.08), 703 (0.04), 721 (0.76), 726 (0.97), 730 (0.86), 736 (0.99), 742 (0.37), 747 (0.76), 751 (0.50), 758 (0.72), 783 (0.42), 784 (0.52), 850 (0.23), 852 (0.24), 860 (0.32), 861 (0.34), 863 (0.35), 865 (0.41), 872 (0.39), 873 (0.34), 875 (0.48), 879 (0.36), 887 (0.39), 889 (0.39), 925 (0.41), 925 (0.40), 931 (0.27), 932 (0.27), 950 (0.40), 950 (0.39), 967 (0.39), 967 (0.44), 976 (0.47), 976 (0.46), 983 (0.42), 984 (0.44), 1009 (0.29), 1010 (0.23), 1014 (0.25), 1017 (0.27), 1021 (0.33), 1026 (0.34), 1030 (0.27), 1038 (0.33), 2 × 1045 (0.25), 1074 (0.31), 1079 (0.34), 1098 (0.31), 1098 (0.40), 1099 (0.32), 1129 (0.35), 1137 (0.25), 1138 (0.37), 1147 (0.32), 1147 (0.27), 1156 (0.32), 1165 (0.31), 1173 (0.34), 1182 (0.29), 1327 (0.25), 1333 (0.25), 1338 (0.26), 1359 (0.25), 1413 (0.14), 1420 (0.13), 1464 (0.17), 1477 (0.17), 3616 (−0.26), 3618 (−0.26), 3620 (−0.26), 3623 (−0.25). Here q is in the reciprocal axes of the conventional cell.", "In DFT the crystal is stable at the wavevectors that were calculated, near the volume that zero-point motion gives it, and hasn't been tested elsewhere. It is stable throughout the zone in the learned potentials PET-OMAD, PET-MAD and PET-OMat, on structures that the potentials relaxed and DFT didn't. Left out are defects, melting and other changes of phase, and any anharmonicity beyond the modes' shift with strain."], "on_the_method": {"caveats": ["The wavevectors were chosen by the learned potentials PET-OMAD and PET-MAD, which give 12.0 and 12.9 × 10⁻⁶/K for the mean coefficient, on structures that the potentials relaxed and DFT didn't. In our tests on smaller cells such a set typically missed a denser one's mean coefficient by 1%, and one time in ten by 4%.", "For the middle third (568 cm⁻¹, 58% on O) those are 0.63 and 3.0, and for the highest (1226 cm⁻¹, 41% on O) 0.34 and 0.5. In our test, a finer set of wavevectors typically moved such a parameter by under 0.1, but by up to 0.4, and a frequency by up to 6%."]}}, "run_times": {"this_calculation": ["The learned potential PET-OMAD, relaxation, and quasi-harmonic phonons in supercells (60-atom unit cell): 8.0 min on 16 vCPUs (AMD EPYC).", "The learned potential PET-MAD, relaxation, and quasi-harmonic phonons in supercells (60-atom unit cell): 11 min on 16 vCPUs (AMD EPYC).", "The learned potential PET-OMat, relaxation, and quasi-harmonic phonons in supercells (60-atom unit cell): 8.8 min on 16 vCPUs (AMD EPYC).", "r²SCAN single point, 192 runs: from 9 s (60 atoms, 40 k-points) to 68 s (120 atoms, 8 k-points) on 16 vCPUs, summing to 71 min.", "Together these used 26 vCPU-hours."]}}